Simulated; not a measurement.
{"formula": "Pt3Se4", "space_group": "R-3m", "property": "surface energy and work function", "of": {"face": "(0 0 0 1)", "terminations": ["Se, with Pt at 1.13 Å beneath it as cut", "Se, with Pt at 1.29 Å beneath it as cut"]}, "method": {"name": "r²SCAN+rVV10 on a slab", "program": "dft", "known_error": "In our r²SCAN tests, work functions were 0.2 eV too low on average and up to 0.7 (37 faces of 16 crystals), and five elements' mean surface energies within 21% of measurement; compounds' are untested."}, "notes": ["The surface stress is rough: in our test on one face of a metal, it went from 0.8 to 1.9 N/m with the mesh and the thickness.", "Layers, chains or molecules can stay where the learned potential left them, with forces under the limit, so the outer atoms' moves are unsure.", "The cut breaks no bond between nearest neighbours.", "The slab's two sides differ, so its energy and stress are their means, and any pair of numbers is in the order of the terminations.", "The slab is bare and stoichiometric. A learned potential (PET-OMat) chose its cut and starting positions, from which r²SCAN+rVV10 relaxed it, with its middle held. A reconstruction may have been missed, and no other thickness was tried.", "The values leave out spin–orbit coupling."], "structure": {"cell": {"a": 3.741, "c": 34.63}, "sites": [["Pt", "3a", 0, 0, 0], ["Pt", "6c", 0, 0, 0.1436], ["Se", "6c", 0, 0, 0.296], ["Se", "6c", 0, 0, 0.4443]], "relaxed_in": "r²SCAN+rVV10", "starting_structure": "a calculated one from the Alexandria database", "slab": {"atoms": 7, "thickness_A": 11.5, "surface_cell": {"a": 3.74, "b": 3.74, "gamma": 120.0}}}, "values": {"mean_surface_energy_J_per_m2": 0.3, "cleavage_energy_meV_per_A2": 37.8, "work_function_eV": [5.19, 5.18], "mean_tensile_surface_stress_averaged_over_directions_N_per_m": 0.4, "outer_atoms_move_out_from_slab_middle_A": [{"Se": 0.0}, {"Se": 0.0}]}, "ground_state": {"method": "r²SCAN+rVV10", "program": "dft", "energy_above_hull_meV_per_atom": 24, "magnetic_order": "none"}, "run_times": {"this_property": ["The learned potential PET-OMat, first guess at the structure, which DFT may not use (7 atoms): 8 s on 4 vCPUs (Intel Xeon).", "The learned potential PET-OMat, screening and relaxations of candidate slabs (at most 112 atoms, 15 faces): 6.4 min on 16 vCPUs (AMD EPYC).", "r²SCAN+rVV10 relaxation in a fixed cell (7 atoms, 100 k-points, cell with vacuum, 4 steps): 10 s on 4 vCPUs (AMD EPYC 9R45).", "r²SCAN+rVV10 single point, 2 runs (7 atoms): 18 s (225 k-points, cell with vacuum) and 79 s (1,350 k-points) on 4 vCPUs (Intel Xeon).", "Together these used 1.8 vCPU-hours."]}}